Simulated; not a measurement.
{"formula": "Li3AlBi2", "space_group": "Ibam", "property": "refractive index and optical absorption", "method": {"name": "r²SCAN by independent particles, moved to HSE06's gap, without excitons, local fields, phonons or spin–orbit coupling", "program": "dft", "known_error": "In our test on PbTe, whose gap spin–orbit coupling nearly closes, this method falsely made it a solar cell of 28% efficiency."}, "notes": ["If p, d or f levels of Bi form a band edge, spin–orbit coupling mixes them, which can brighten a weak or forbidden transition, though not one that parity forbids, and can shrink the spread between polarisations.", "Coordinates of k are in the reciprocal axes of the conventional cell.", "The remaining notes are on the crystal's structure and ground state.", "Without spin–orbit coupling, the gap in r²SCAN of a compound of Pb, Bi or Po can be far wider than the real one, as it is in PbTe and Bi₂Te₃.", "With spin–orbit coupling a gap in r²SCAN is usually too narrow, so it needn't be nearer the real one than the gap without."], "caution": "Some of these results are doubtful; see the notes after them.", "values": {"refractive_index_at_long_wavelengths": 3.59, "electronic_permittivity": 12.9, "refractive_index_at_589_nm": 4.36, "refractive_index_at_589_nm_by_polarisation": {"along a": 3.95, "along b": 4.5, "along c": 4.66}, "birefringence_at_long_wavelengths": 0.338, "birefringence_at_589_nm": 0.711, "abbe_number": null, "onset_of_direct_absorption_at_1_per_μm_eV": 1.26, "onset_above_band_gap_eV": 1.09, "onset_of_direct_absorption_at_10_per_μm_eV": 1.72, "direct_absorption_at_589_nm_per_μm": 23, "efficiency_of_an_ideal_solar_cell_0.5_μm_thick_by_direct_absorption_percent": 0.3}, "structure": {"cell": {"a": 6.003, "b": 14.149, "c": 6.576}, "sites": [["Li", "4a", 0, 0, 0.25], ["Li", "8j", 0.2433, 0.1689, 0], ["Al", "4b", 0.5, 0, 0.25], ["Bi", "8j", 0.2384, 0.3754, 0]], "relaxed_in": "r²SCAN", "starting_structure": "a calculated one from the Open Quantum Materials Database"}, "ground_state": {"method": "r²SCAN", "program": "dft", "energy_above_hull_meV_per_atom": 0, "magnetic_order": "none"}, "notes_on_the_results": {"notes": ["Spin–orbit coupling takes much of HSE06's gap, so this spectrum, which lacks it, may be far from the real one.", "Every transition is moved up by 0.09 eV, which makes the least direct gap 0.74 eV, as in HSE06. The band gap in HSE06 is 0.17 eV, and without phonons nothing is absorbed between the two.", "The transition across r²SCAN's least direct gap, at the zone-boundary point k = (0, 1, 0), is forbidden or nearly so: its Kane energy 2|p|²/m is under 0.01 eV. The first transition at that point whose mean Kane energy is 1 eV or more lies 1.33 eV higher.", "Direct absorption that is under 1 per μm, but can still matter in a thick piece, begins at the least direct gap of 0.74 eV.", "Some polarisation reaches 1 per μm at 1.21 eV, and at 1.35 eV all of them do, a spread of 0.15 eV. By axis, it is first reached at 1.21 eV along a, 1.35 eV along b and 1.26 eV along c.", "Up to 8 eV, the mean ε₂, smoothed by 0.1 eV, has a peak of 21 at 3.3 eV.", "Light of 589 nm lies above the direct gap, so the index there is the real part of a complex one, which we haven't tested and which can change fast with the wavelength. The mean index doesn't rise from 656 nm to 486, where it is 4.49 and 4.41, so it has no Abbe number.", "Sunlight (AM1.5G) offers 69.0 mA/cm² above the band gap of 0.17 eV, of which a film 500 nm thick on a mirror, with no reflection at its front, absorbs 39.3 by direct transitions. With only the radiative loss of a perfect absorber with that gap, a film's efficiency would be 0.3%. With so indirect a gap a real film also absorbs with a phonon's help, as silicon does, and could be far more efficient.", "Spin–orbit coupling, which is left out, leaves little or no band gap, and may move the onsets too. A solar cell's efficiency could be far from this one.", "The onsets share the error of HSE06's gap. In our tests on 27 semiconductors to which it gave under 1 eV, HSE06 missed the measured gap by 0.2 eV on average.", "The remaining notes are on the crystal's structure and ground state.", "Spin–orbit coupling takes the ground state's density of states at the Fermi level from 0.00 to 0.04 per eV per atom."]}, "run_times": {"this_property": ["HSE06 single point with band energies, 2 runs (12 atoms, 48 k-points): 16 s (bands at 2 k-points) and 16 s (bands at 4 k-points) on 16 vCPUs.", "r²SCAN single point with independent-particle optics (12 atoms, 120 k-points, 60-point k-mesh for the optics, 95 bands, k·p interpolation between the k-points): 30 s on 4 vCPUs (AMD EPYC).", "r²SCAN single point with independent-particle optics (12 atoms, 120 k-points, 1 k-point for the optics, 18 empty bands): 10 s on 4 vCPUs (AMD EPYC).", "Together these used 11 vCPU-minutes."]}}